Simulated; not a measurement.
{"formula": "CaO2", "space_group": "C2/c", "property": "phonon spectrum", "method": {"name": "harmonic phonons by finite displacements in r²SCAN", "program": "The DFT code for the forces and phonopy 4.13 for the interpolation, with our own scripts for the force constants and sums", "known_error": "In our tests of r²SCAN on insulators without moments, the highest optical frequency at Γ, without any longitudinal shift, was typically 1.3% from the measured one (91 crystals) and the entropy at 298 K 1.2% (62), with nine in ten within about 6 and 4%, but one soft polar mode was 30% too low."}, "notes": ["The force constants are from frozen waves at 14 distinct wavevectors, on a superlattice that is at least 13 Å across.", "The LO–TO splitting is from Born charges and ε∞ found by perturbation theory with r²SCAN.", "The sums over the modes are given whether or not the crystal survives to each temperature, and leave out anharmonicity and thermal expansion.", "An instability between the calculated wavevectors could be missed, as could a weak one to a uniform strain.", "The Debye temperature is that of a Debye spectrum with the same mean frequency, and can lie far from the usual one, which rests on the sound waves.", "The dispersion's lines are in the reciprocal axes of the conventional cell, and run from Γ up to the wave that doubles the primitive cell. A point with * is interpolated, which is least sure for the lowest branches, and can make a real mode imaginary. At ζ = 0 the longitudinal modes have their shift for that direction.", "Wavevectors q are in the reciprocal axes of the conventional cell.", "The remaining notes are on the crystal's structure and ground state.", "The gap in r²SCAN is typically 20 to 30% too narrow, by our tests."], "structure": {"cell": {"a": 6.768, "b": 3.636, "c": 6.995, "beta": 118.15}, "sites": [["Ca", "4e", 0, 0.1422, 0.25], ["O", "8f", 0.2434, 0.1434, 0.0879]], "relaxed_in": "r²SCAN", "starting_structure": "a calculated one from the Open Quantum Materials Database"}, "values": {"has_imaginary_modes": false, "highest_frequency_cm-1": 892, "optical_frequencies_at_gamma_cm-1": [159, 179, 255, 277, 281, 284, 301, 314, 333, 341, 344, 358, 364, 865, 892], "frequencies_at_zone_boundary_cm-1": {"q = (0, 0, 1/2)": [96, 96, 126, 126, 184, 184, 281, 281, 290, 290, 323, 323, 351, 351, 436, 436, 879, 879], "q = (1, 0, 0)": [129, 142, 182, 193, 198, 223, 265, 267, 298, 304, 327, 328, 332, 352, 358, 402, 867, 891], "q = (1/2, 1/2, 0)": [136, 176, 191, 210, 217, 234, 262, 274, 294, 294, 311, 314, 323, 345, 362, 368, 878, 879], "q = (1, 0, 1/2)": [153, 153, 196, 196, 232, 232, 267, 267, 287, 287, 297, 297, 345, 345, 391, 391, 879, 879], "q = (1/2, 1/2, 1/2)": [157, 161, 180, 199, 217, 238, 260, 275, 280, 286, 308, 314, 334, 339, 356, 393, 878, 879]}, "dispersion_cm-1": {"(ζ, 0, 0)": {"ζ = 0": [0, 0, 0, 159, 179, 256, 281, 282, 284, 301, 333, 341, 344, 358, 364, 502, 865, 892], "ζ = 1/4*": [49, 56, 106, 165, 174, 253, 268, 279, 282, 300, 326, 331, 346, 351, 374, 495, 865, 892], "ζ = 1/2": [97, 110, 158, 175, 203, 243, 253, 270, 282, 288, 319, 322, 338, 348, 373, 473, 866, 892], "ζ = 3/4*": [130, 155, 156, 169, 219, 242, 254, 271, 297, 299, 313, 314, 333, 350, 358, 437, 867, 891], "ζ = 1": [129, 142, 182, 193, 198, 223, 265, 267, 298, 304, 327, 328, 332, 352, 358, 402, 867, 891]}, "(0, ζ, 0)": {"ζ = 0": [0, 0, 0, 159, 179, 255, 277, 284, 301, 314, 333, 337, 341, 344, 358, 486, 865, 892], "ζ = 1/4*": [82, 95, 149, 170, 211, 241, 269, 283, 286, 293, 307, 324, 339, 346, 349, 463, 868, 888], "ζ = 1/2": [152, 179, 208, 223, 228, 233, 238, 260, 267, 297, 307, 323, 324, 336, 336, 409, 877, 880], "ζ = 3/4*": [163, 180, 186, 208, 235, 243, 249, 262, 282, 298, 310, 323, 328, 340, 341, 393, 870, 887], "ζ = 1": [129, 142, 182, 193, 198, 223, 265, 267, 298, 304, 327, 328, 332, 352, 358, 402, 867, 891]}, "(0, 0, ζ)": {"ζ = 0": [0, 0, 0, 159, 179, 265, 281, 284, 290, 301, 333, 341, 344, 358, 364, 462, 865, 892], "ζ = 1/8*": [27, 29, 47, 156, 175, 267, 275, 284, 291, 300, 326, 332, 344, 357, 381, 460, 866, 891], "ζ = 1/4*": [54, 58, 93, 147, 164, 255, 271, 285, 291, 296, 317, 330, 346, 355, 403, 455, 869, 888], "ζ = 3/8*": [79, 84, 130, 133, 154, 222, 276, 285, 291, 291, 319, 327, 348, 353, 421, 447, 874, 884], "ζ = 1/2": [96, 96, 126, 126, 184, 184, 281, 281, 290, 290, 323, 323, 351, 351, 436, 436, 879, 879]}}, "density_of_states": {"bin_width_cm-1": 50, "percent_of_modes": [0, 2, 6, 13, 13, 20, 23, 8, 3, 1, 0, 0, 0, 0, 0, 0, 0, 11]}, "mean_frequency_cm-1": 335, "mean_frequency_by_element_cm-1": {"Ca": 234, "O": 386}, "debye_temperature_of_the_mean_frequency_K": 643, "widest_gap_cm-1": 362, "branch_groups": [{"branches": 16, "range_cm-1": [0, 503], "kinetic_energy_percent": {"O": 63, "Ca": 37}}, {"branches": 2, "range_cm-1": [865, 892], "kinetic_energy_percent": {"O": 100}}], "zero_point_energy_meV_per_atom": 62.3, "vibrational_free_energy_meV_per_atom": {"50 K": 62, "100 K": 61, "200 K": 53, "298 K": 37, "600 K": -51, "1000 K": -223}, "vibrational_entropy_J_per_K_mol_atoms": {"50 K": 0.6, "100 K": 3.7, "200 K": 12.3, "298 K": 19.6, "600 K": 34.9, "1000 K": 47.1}, "isochoric_heat_capacity_J_per_K_mol_atoms": {"50 K": 1.8, "100 K": 8.1, "200 K": 16.5, "298 K": 19.9, "600 K": 23.3, "1000 K": 24.3}, "isochoric_specific_heat_at_298_K_J_per_g_K": 0.829, "mean_on_site_force_constant_N_per_m": {"Ca": 146, "O": 190}, "rms_displacement_along_one_axis_at_298_K_Å": {"Ca": 0.078, "O": 0.089}, "rms_displacement_along_one_axis_at_0_K_Å": {"Ca": 0.046, "O": 0.06}, "rms_displacement_by_axis_at_298_K_Å": {"Ca": {"a": 0.08, "b": 0.077, "c": 0.079}, "O": {"a": 0.09, "b": 0.09, "c": 0.086}}}, "ground_state": {"method": "r²SCAN", "program": "dft", "energy_above_hull_meV_per_atom": 0, "magnetic_order": "none"}, "notes_on_the_results": {"notes": ["The optical frequencies at Γ are without the shift of the longitudinal modes, which takes none above the highest.", "The zone's boundary is listed only where a wave doubles the cell. The softest mode there has 61% of its kinetic energy on Ca and 39% on O. Ca moves furthest."]}, "run_times": {"this_property": ["r²SCAN single point, 44 runs: from 6 s (6 atoms, 192 k-points) to 20 s (12 atoms, 96 k-points) on 4 vCPUs (AMD EPYC), summing to 11 min.", "r²SCAN single point, 56 runs (24 atoms, 48 k-points): 6 to 14 s each on 16 vCPUs (AMD EPYC), summing to 9.5 min.", "r²SCAN DFPT permittivity and Born charges with their ground state (6 atoms, 128 k-points, further k-points of its own for the field's response): 8 s on 16 vCPUs (AMD EPYC).", "phonopy, phonon spectrum and thermal properties from given force constants (6 atoms): 3 s on 4 vCPUs (Intel Xeon).", "phonopy, phonon density of states from given force constants (6 atoms): 2 s on 4 vCPUs (Intel Xeon).", "phonopy, phonon dispersion from given force constants (6 atoms): 1 s on 4 vCPUs (Intel Xeon).", "Together these used 3.3 vCPU-hours."]}}